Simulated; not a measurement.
{"formula": "KSn2VCl8", "space_group": "P-1", "property": "electric field gradients and quadrupole couplings", "method": {"name": "r²SCAN+U+rVV10 (U = 1 eV on V)", "program": "dft", "known_error": "In our tests on 74 crystals, none a known magnet or with a U, 83 quadrupole couplings lay typically 10% from the measured ones, but small ones can be far off, and in four salts with nearly degenerate d orbitals Fe's Mössbauer splittings were mostly 1.6 to 3 times too large."}, "notes": ["The gradients are for atoms at rest. Vzz is the tensor's principal value of largest size. A coupling is the size of eQVzz/h, for the isotope's tabulated quadrupole moment Q (Stone, IAEA, INDC(NDS)-0833, 2021). A site's number counts its element's sites in the structure's order.", "Spin–orbit coupling is left out, which can move the gradients at and beside Sn. In our tests it moved some heavy elements' by next to nothing, and Bi's in Bi₂Se₃ by over half.", "The gradients are those of the magnetic state, whose order, uneven filling of the orbitals or slight distortion can give a site a gradient or an asymmetry that the structure's symmetry forbids. Where it makes a site's atoms differ, the largest is given. An NQR line leaves out the hyperfine field of that order, which would split it.", "The remaining notes are on the crystal's structure and ground state.", "In our tests on five chlorides and bromides, the gap in r²SCAN with a U was up to 1.5 eV too narrow.", "r²SCAN+U+rVV10 can choose the wrong magnetic order, or give one to a crystal that really has none."], "caution": "The crystal's structure or ground state is in some doubt; see the notes after the results.", "structure": {"cell": {"a": 6.354, "b": 6.49, "c": 8.19, "alpha": 87.18, "beta": 72.48, "gamma": 95.45}, "sites": [["K", "1a", 0, 0, 0], ["Sn", "2i", 0.3654, 0.4493, 0.2699], ["V", "1b", 0, 0, 0.5], ["Cl", "2i", 0.0986, 0.694, 0.6118], ["Cl", "2i", 0.2226, 0.1973, 0.6318], ["Cl", "2i", 0.2514, 0.5654, 0.0023], ["Cl", "2i", 0.3223, 0.0431, 0.2343]], "relaxed_in": "r²SCAN+U+rVV10 (U = 1 eV on V)", "starting_structure": "a calculated one from the Alexandria database"}, "values": {"sites": {"K": {"Vzz_1e21_V_per_m2": -1.95, "asymmetry": 0.28, "isotope": "39K", "quadrupole_coupling_size_MHz": 2.84, "highest_NQR_line_MHz": 1.44}, "Sn": {"Vzz_1e21_V_per_m2": -8.91, "asymmetry": 0.39}, "V": {"Vzz_1e21_V_per_m2": -6.32, "asymmetry": 0.27, "isotope": "51V", "quadrupole_coupling_size_MHz": 7.95, "highest_NQR_line_MHz": 1.69}, "Cl1": {"Vzz_1e21_V_per_m2": -6.65, "asymmetry": 0.63, "Vzz_axis": "at 89° to its shortest bond (to V)", "isotope": "35Cl", "quadrupole_coupling_size_MHz": 13.1, "highest_NQR_line_MHz": 6.98}, "Cl2": {"Vzz_1e21_V_per_m2": 8.76, "asymmetry": 0.5, "Vzz_axis": "towards a neighbouring V", "isotope": "35Cl", "quadrupole_coupling_size_MHz": 17.3, "highest_NQR_line_MHz": 9.01}, "Cl3": {"Vzz_1e21_V_per_m2": 8.09, "asymmetry": 0.74, "Vzz_axis": "at 20° to its shortest bond (to Sn)", "isotope": "35Cl", "quadrupole_coupling_size_MHz": 16.0, "highest_NQR_line_MHz": 8.69}, "Cl4": {"Vzz_1e21_V_per_m2": -9.2, "asymmetry": 0.38, "Vzz_axis": "at 89° to its shortest bond (to V)", "isotope": "35Cl", "quadrupole_coupling_size_MHz": 18.2, "highest_NQR_line_MHz": 9.29}}}, "ground_state": {"method": "r²SCAN+U+rVV10", "program": "dft", "energy_above_hull_meV_per_atom": 42, "magnetic_order": "ferromagnetic", "kind_of_order_is_decided_in_this_method": false}, "notes_on_the_results": {"notes": ["By Löwdin's projections, Cl2's p orbital along the axis of Vzz holds 1.74 electrons, and the two across it 1.89 each on average; Cl3's p orbital along the axis of Vzz holds 1.70 electrons, and the two across it 1.88 each on average; Cl4's p orbital along the axis of Vzz holds 1.94 electrons, and the two across it 1.77 each on average. These counts move charge from anions to cations, so they compare only between sites with like neighbours, and to about 0.03 electron. In our tests an imbalance of under 0.2 electron followed the gradient poorly.", "The remaining notes are on the crystal's structure and ground state.", "The crystal's relaxation moved far from the starting structure.", "The magnetic order is undecided, since the lowest states are too close to rank with confidence.", "The gap depends on the order: in r²SCAN+U+rVV10 and on the same k-points, another state, with opposed spins and no net moment, has a gap that is 0.19 eV wider.", "The electrons with a U may settle in several states, and this is the lowest that a search found in this cell."]}, "run_times": {"this_property": ["r²SCAN+U+rVV10 single point with electric field gradients (12 atoms, 144 k-points, spin-polarised): 74 s on 16 vCPUs (Intel Xeon).", "r²SCAN+U+rVV10 single point (12 atoms, 144 k-points, spin-polarised): 70 s on 16 vCPUs (Intel Xeon).", "Together these used 38 vCPU-minutes."]}}